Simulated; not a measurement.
{"subject": "A step of wet etching: the Si–H bond of Si(SiH₃)₃–H, attacked in water by HCl, with 3 further water molecules", "context": "The cluster is a free molecule that stands for one site of silicon, with no lattice to hold it. The etchant is met in hydrochloric acid and the SC-2 clean. Clusters and etchants are crossed systematically, so this needn't be a workable etch, and one step's rate isn't a film's etch rate.", "cluster_smiles": "[SiH3][Si:1]([SiH3])([SiH3])[H:2]", "etchant_smiles": "[ClH:3]", "numbered_atoms": "1 is the centre, 2 leaves it, and 3 or an atom like it attacks. Protons on N, O, S and halogens are free to move, so the names are of the starting forms.", "total_charge": 0, "method": {"search": "A learned potential (OrbMol-v2), with a correction for the solvent that we fitted to DFT, searched at random for the complexes, intermediates and saddles, with protons passing directly or by way of the other molecules. It kept only paths on which the named etchant breaks the named bond, though a water may bind the centre too, and which leave the cluster's other bonds whole. So an attack by another of the molecules, on another bond or on a capping group may be faster. Most of that search ran on a quicker network that we taught to copy the potential, which then refined the lowest. All structures are closed shells, so no path by way of radicals, or of the solid's own electrons and holes, was searched.", "structures_and_vibrations": "B3LYP-D4 in PySCF, in a C-PCM continuum of water with SMD's radii (but at least 2 Å for metals), then converged the lowest candidates, followed each saddle downhill to both its ends by relaxations in short steps, and gave the vibrations, by differences of its forces. Its basis is def2-SVP on H to F, and def2-TZVP on heavier atoms without the main groups' f functions, with diffuse functions on N, chalcogens and halogens. Every structure, vibration and energy here is from DFT or beyond. ", "energies": "Final energies are single points by PySCF, in the def2-TZVPD basis with density fitting, in SMD's continuum of water at 25 °C, with SMD18's radii for Br and I and at least 2 Å for each metal. Elements past Kr have def2's scalar-relativistic core potentials, and there is no other relativity, no spin–orbit coupling and no counterpoise correction. The second continuum is C-PCM, with 1.2 times the van der Waals radii (1.32 Å for H, and at least 2.4 Å for metals) and no surface tensions. The values in a vacuum are on the same structures. There most ions with two or more negative charges don't bind their last electrons, which only the basis holds in. CCSD(T) is a composite estimate of its basis limit in a vacuum, with ωB97M-V's solvation energy added: Hartree–Fock in quadruple zeta, MP2's correlation extrapolated from triple and quadruple zeta (both by PySCF), and Psi4's DLPNO-CCSD(T) less its local MP2 in triple zeta, with its normal cut-offs, but for a tight one on pairs and looser ones on triples. The bases are jun-cc-pV(n+d)Z for H, B to F and Al to Cl, cc-pwCVnZ for the d block, and aug-cc-pwCVnZ less its highest diffuse shell for the heavier p block, with core potentials from Cu on. The d block's outer cores and the heavier p block's d shells are correlated, and other cores are frozen. On 14 small reactions of ours, the local approximation was 0.014 eV (0.6% of their mean size) from canonical CCSD(T) on average, and at most 0.04 eV (3%), and bound every complex a little too weakly.", "charges_and_bond_orders": "Charges, Wiberg's bond orders (both in intrinsic atomic orbitals) and frontier levels are ωB97M-V's in SMD. Atoms are numbered by their lines in that point's own structure, and angles are in degrees.", "free_energies": "A free energy adds to each method's energy the zero-point and thermal terms of a rigid rotor and harmonic oscillator, with Grimme's free-rotor entropy for soft modes, at 1 mol/L. Each state is the lowest arrangement that was found for it, with no symmetry number or entropy of conformers, so values are for one bond. Changes of conformer and of hydrogen bonds, the moves of protons away from an intermediate's centre or within the reactants' and products' complexes, and a metal's uptake of water are all taken to be fast.", "barriers_and_rates": "The barrier is the largest rise in free energy along the path, from the separate reactants, their complex, or any intermediate that is reached before that rise's top. B3LYP-D4, with estimated thermal terms, judges which minima off the path are so reached. But where such a minimum seemed deep enough to raise the barrier, and its way in lay within about 30 kJ/mol of that top, ωB97M-V at 25 °C settles it for all methods. Every method's barrier is along the path that is lowest by ωB97M-V, which needn't be its own lowest. Rates are Eyring's, with no tunnelling or recrossing. The continuum is that of pure water at 25 °C at every temperature, which is a rough stand-in for a hot or concentrated bath, and its own entropy is counted in the energy. Bringing molecules together costs a gas's entropy here, so a barrier from the separate reactants probably grows too fast with temperature, by roughly 15 kJ/mol in 100 K, and these rates give no reliable activation energy."}, "known_errors": "These calculations missed their check against measurements, in every method. On 31 measured rates of molecules in water, ωB97M-V's barriers are 13 kJ/mol (17%) off on average, which is over a hundredfold in rate. It orders 49 of 53 clearly different pairs of molecules' rates rightly, but its differences are about as far off as the measured ones are large. Against 19 etch rates of Si, Ge and their compounds, each taken as one site's barrier, it's 27 kJ/mol (30%) off, and orders only 16 of 21 clear pairs rightly, so it doesn't predict selectivities. Its 22 activation energies are 30 kJ/mol (51%) too low on average. No molecule tested an oxidation, fluoride's attack on Si, or any bond of Si or Ge but Si–O, and nothing tested HfO₂, ZrO₂, a low-k film or any III–V compound but AlN. For Si–Si and Si–H bonds, ωB97M-V's barriers are 4 kJ/mol (5%) off on average against five etch rates of silicon, in baths with no oxidant. In our own tests, three new searches in place of the one, with an earlier and less thorough way of following them up, moved 102 barriers by 4 kJ/mol (6%) on average, 13 of them by over 10, and by at most 26. Converging and vibrating the structures again in a triple-zeta basis on every atom moved 21 smaller cases' barriers by 1.2 kJ/mol (1.4%) on average, and by at most 4. The forces leave out the grid's response. Adding it, on a finer grid, moved 34 structures' free energies by 0.3 kJ/mol on average (0.4% of a typical barrier), and by at most 3.", "separate_reactants": {"about": "The zero of every level is the cluster alone at 1 mol/L, and the etchant together with its waters at 1 mol/L, each in the continuum. That leaves out the coming together of Cl⁻ and H₃O⁺ from a dilute bath, whose free energy is +22 kJ/mol by ωB97M-V at 1 mol/L, from three waters round each.", "cluster": {"centre": "Si2", "centre's_charge": -0.0, "centre's_neighbours": [{"atoms": "Si2–H8", "group": "H, which leaves", "length_ang": 1.491, "bond_order": 0.96, "charge": -0.09}, {"atoms": "Si2–Si1", "group": "SiH₃", "length_ang": 2.346, "bond_order": 1.0, "charge": 0.41, "angle_from_the_leaving_atom": 109}, {"atoms": "Si2–Si3", "group": "SiH₃", "length_ang": 2.346, "bond_order": 1.0, "charge": 0.41, "angle_from_the_leaving_atom": 109}, {"atoms": "Si2–Si4", "group": "SiH₃", "length_ang": 2.346, "bond_order": 1.0, "charge": 0.41, "angle_from_the_leaving_atom": 109}], "highest_filled_eV": -9.767, "lowest_empty_eV": 1.078}, "etchant_with_its_waters": {"molecules": "Cl⁻ + H₃O⁺ + 2 H₂O", "highest_filled_eV": -9.665}}, "mechanism": "direct: no adduct of the new group was found to lie on the path", "lowest_path_found": [{"point": "the reactants' complex", "molecules": "Si₄H₁₀ + Cl⁻ + H₃O⁺ + 2 H₂O", "free_energy_at_25_C_kJ_per_mol": {"ωB97M-V": 27.2, "PBE0-D3(BJ)": 31.3, "r²SCAN-D4": 32.7, "LC-ωPBE-D3(BJ)": 28.4, "CCSD(T)": 31.7, "ωB97M-V in C-PCM": 35.2}, "energy_without_thermal_terms_by_ωB97M-V_kJ_per_mol": -27.8, "centre": "Si2", "centre's_charge": 0.0, "centre's_neighbours": [{"atoms": "Si2–H5", "group": "H, which leaves", "length_ang": 1.497, "bond_order": 0.94, "charge": -0.12}, {"atoms": "Si2–Si1", "group": "SiH₃", "length_ang": 2.35, "bond_order": 1.0, "charge": 0.41, "angle_from_the_leaving_atom": 107}, {"atoms": "Si2–Si3", "group": "SiH₃", "length_ang": 2.35, "bond_order": 1.0, "charge": 0.42, "angle_from_the_leaving_atom": 107}, {"atoms": "Si2–Si4", "group": "SiH₃", "length_ang": 2.349, "bond_order": 1.0, "charge": 0.42, "angle_from_the_leaving_atom": 107}]}, {"point": "saddle 1", "what": "Between the two ends of its descents, Si2–Cl6 forms, Si2–H5 breaks and H24 moves from O9 to H5.", "unstable_mode_per_cm": "579i", "that_mode_mostly_changes": ["O9–H24", "H5–H24"], "free_energy_at_25_C_kJ_per_mol": {"ωB97M-V": 101.6, "PBE0-D3(BJ)": 97.3, "r²SCAN-D4": 96.0, "LC-ωPBE-D3(BJ)": 101.8, "CCSD(T)": 107.1, "ωB97M-V in C-PCM": 106.7}, "energy_without_thermal_terms_by_ωB97M-V_kJ_per_mol": 65.7, "centre": "Si2", "centre's_charge": 0.15, "centre's_neighbours": [{"atoms": "Si2–H5", "group": "H₂, which leaves", "length_ang": 1.786, "bond_order": 0.34, "charge": -0.22}, {"atoms": "Si2–Si1", "group": "SiH₃", "length_ang": 2.34, "bond_order": 0.98, "charge": 0.43, "angle_from_the_leaving_atom": 92}, {"atoms": "Si2–Si3", "group": "SiH₃", "length_ang": 2.34, "bond_order": 0.97, "charge": 0.44, "angle_from_the_leaving_atom": 87}, {"atoms": "Si2–Si4", "group": "SiH₃", "length_ang": 2.339, "bond_order": 0.98, "charge": 0.42, "angle_from_the_leaving_atom": 92}, {"atoms": "Si2–Cl6", "group": "Cl", "length_ang": 2.403, "bond_order": 0.44, "charge": -0.58, "hydrogen_bonds_accepted": 0, "angle_from_the_leaving_atom": 177}], "other_changing_bonds": [{"atoms": "H5–H24", "length_ang": 0.966, "bond_order": 0.45}, {"atoms": "O9–H24", "length_ang": 1.306, "bond_order": 0.35}]}, {"point": "the products' complex", "molecules": "Si₄H₁₁OCl + H₂ + 2 H₂O", "free_energy_at_25_C_kJ_per_mol": {"ωB97M-V": -13.2, "PBE0-D3(BJ)": 6.5, "r²SCAN-D4": 3.7, "LC-ωPBE-D3(BJ)": -7.6, "CCSD(T)": -9.4, "ωB97M-V in C-PCM": -19.2}, "energy_without_thermal_terms_by_ωB97M-V_kJ_per_mol": -39.5, "centre": "Si2", "centre's_charge": 0.33, "centre's_neighbours": [{"atoms": "Si2–H5", "group": "H₂, which leaves", "length_ang": 3.745, "bond_order": 0, "charge": 0.0}, {"atoms": "Si2–Si1", "group": "SiH₃", "length_ang": 2.337, "bond_order": 0.98, "charge": 0.42}, {"atoms": "Si2–Si3", "group": "SiH₃", "length_ang": 2.339, "bond_order": 0.97, "charge": 0.41}, {"atoms": "Si2–Si4", "group": "SiH₃", "length_ang": 2.337, "bond_order": 0.98, "charge": 0.42}, {"atoms": "Si2–Cl6", "group": "Cl", "length_ang": 2.549, "bond_order": 0.35, "charge": -0.65, "hydrogen_bonds_accepted": 0}, {"atoms": "Si2–O7", "group": "OH₂", "length_ang": 1.915, "bond_order": 0.41, "charge": -0.72, "hydrogen_bonds_accepted": 0}]}], "barrier": {"at_25_C_kJ_per_mol": {"ωB97M-V": 101.6, "PBE0-D3(BJ)": 97.3, "r²SCAN-D4": 96.0, "LC-ωPBE-D3(BJ)": 101.8, "CCSD(T)": 107.1, "ωB97M-V in C-PCM": 106.7}, "range_over_the_methods_kJ_per_mol": 11.1, "that_range_as_percent_of_ωB97M-V's_barrier": 11, "by_ωB97M-V_it_runs": "from the separate reactants to saddle 1", "its_parts_by_ωB97M-V_kJ_per_mol": {"energy_in_a_vacuum": 38.4, "the_continuum": 27.3, "zero_point_energy": -8.4, "thermal_enthalpy": 7.2, "minus_T_times_entropy": 37.1}, "the_same_rise_by_the_structures'_B3LYP-D4_kJ_per_mol": 108.1}, "rates": [{"celsius": 25, "barrier_by_ωB97M-V_kJ_per_mol": 101.6, "log10_of_the_rate_per_second_with_1_mol_per_L_of_etchant_with_its_parts_together": {"ωB97M-V": -5.0, "PBE0-D3(BJ)": -4.3, "r²SCAN-D4": -4.0, "LC-ωPBE-D3(BJ)": -5.0, "CCSD(T)": -6.0, "ωB97M-V in C-PCM": -5.9}}, {"celsius": 80, "barrier_by_ωB97M-V_kJ_per_mol": 109.3, "log10_of_the_rate_per_second_with_1_mol_per_L_of_etchant_with_its_parts_together": {"ωB97M-V": -3.3, "PBE0-D3(BJ)": -2.7, "r²SCAN-D4": -2.5, "LC-ωPBE-D3(BJ)": -3.3, "CCSD(T)": -4.1, "ωB97M-V in C-PCM": -4.0}}], "net_reaction": {"about": "That bond's reaction with the neutral reagent, between separate molecules in the continuum with no explicit water, each at 1 mol/L but for water, which is pure. Against eight measured equilibria, ωB97M-V's net reactions are 28 kJ/mol (109%) too favourable for the four in which HF replaces a borate's OH, and 6 (47%) off on average for the rest.", "smiles": "Cl + [SiH3][SiH]([SiH3])[SiH3] >> [H][H] + [SiH3][Si]([SiH3])([SiH3])Cl", "free_energy_at_25_C_kJ_per_mol": {"ωB97M-V": -56.3, "PBE0-D3(BJ)": -54.5, "r²SCAN-D4": -59.1, "LC-ωPBE-D3(BJ)": -53.4, "CCSD(T)": -55.5, "ωB97M-V in C-PCM": -57.4}, "energy_without_thermal_terms_by_ωB97M-V_kJ_per_mol": -57.4}, "starts_in_the_search": 10646, "series": ["Si–H, with H or SiH₃ on the centre, in which what changes is the number of SiH₃ groups on the centre", "Si–H, with OH or SiH₃ on the centre, in which what changes is the number of SiH₃ groups on the centre", "Si–H, with F or SiH₃ on the centre, in which what changes is the number of SiH₃ groups on the centre", "Si–H, with SiH₃ or GeH₃ on the centre, in which what changes is the number of GeH₃ groups on the centre", "M–H with three M′H₃ groups, in which what changes is the elements M and M′", "Si–H, with SiH₃ or OSiH₃ on the centre, in which what changes is the number of OSiH₃ groups on the centre", "Si(SiH₃)₃–H with each etchant"], "structures_ang": {"the separate cluster": ["Si -0.854 -2.035 -0.219", "Si -0.554 0.232 0.304", "Si -0.176 1.452 -1.663", "Si 1.281 0.477 1.745", "H 0.366 -2.557 -0.890", "H -1.093 -2.835 1.012", "H -2.010 -2.222 -1.136", "H -1.780 0.748 0.977", "H 1.048 0.942 -2.337", "H 0.017 2.896 -1.365", "H -1.322 1.314 -2.602", "H 1.491 1.907 2.096", "H 1.077 -0.292 3.001", "H 2.510 -0.028 1.078"], "the reactants' complex": ["Si 1.029 -1.647 -0.129", "Si -1.278 -1.993 0.153", "Si -1.944 -1.632 2.377", "Si -2.537 -0.711 -1.360", "H -1.547 -3.432 -0.161", "Cl -0.711 1.328 0.910", "O 0.417 2.186 -1.820", "O 2.803 2.043 -1.074", "O 2.306 1.779 1.371", "H 1.679 -2.924 -0.545", "H 1.316 -0.647 -1.187", "H 1.682 -1.214 1.132", "H -3.045 -0.639 2.473", "H -0.814 -1.183 3.230", "H -2.453 -2.908 2.959", "H -3.517 0.166 -0.670", "H -3.311 -1.615 -2.260", "H -1.670 0.127 -2.228", "H -0.046 1.906 -0.984", "H 0.164 1.521 -2.481", "H 1.824 2.081 -1.472", "H 2.668 1.934 -0.032", "H 3.227 1.230 -1.404", "H 2.438 2.607 1.859", "H 1.321 1.638 1.343"], "saddle 1": ["Si 0.230 1.947 0.679", "Si -1.262 0.609 -0.528", "Si -3.456 0.347 0.243", "Si -0.611 -0.440 -2.515", "H -0.858 -0.836 0.441", "Cl -1.931 2.532 -1.805", "O 2.870 -0.550 -1.050", "O 1.905 -1.218 3.162", "O 1.191 -1.794 0.641", "H 1.313 2.413 -0.229", "H -0.485 3.135 1.211", "H 0.862 1.233 1.821", "H -3.877 1.576 0.966", "H -4.366 0.150 -0.916", "H -3.612 -0.812 1.162", "H -0.079 -1.812 -2.300", "H -1.788 -0.534 -3.419", "H 0.437 0.369 -3.191", "H 1.813 -1.320 0.020", "H 2.708 0.399 -1.174", "H 2.829 -0.924 -1.944", "H 1.816 -0.257 3.276", "H 2.834 -1.405 3.371", "H 0.024 -1.225 0.508", "H 1.494 -1.580 1.569"], "the products' complex": ["Si -1.820 -1.850 -0.217", "Si 0.248 -0.777 -0.401", "Si 1.922 -1.290 1.149", "Si 0.873 0.153 -2.453", "H -2.524 0.599 -2.512", "Cl 0.980 -2.968 -1.479", "O -0.327 0.873 0.384", "O -1.338 0.476 2.757", "O 1.599 2.634 0.361", "H -1.689 -3.067 0.626", "H -2.851 -0.974 0.407", "H -2.315 -2.250 -1.559", "H 3.246 -1.383 0.481", "H 2.023 -0.244 2.208", "H 1.638 -2.584 1.822", "H 0.091 -0.458 -3.556", "H 0.645 1.625 -2.491", "H 2.319 -0.088 -2.701", "H -0.728 0.793 1.308", "H -0.892 0.969 3.465", "H 0.372 1.602 0.413", "H -2.275 0.721 2.832", "H -2.446 1.103 -1.947", "H 1.394 3.440 -0.140", "H 1.859 2.946 1.243"]}, "run_times": ["search by a learned potential (OrbMol-v2) plus a model of solvation (25 atoms): 630 s on 32 vCPUs (AMD EPYC).", "convergence of saddles, with the descents to their ends, by B3LYP-D4 in C-PCM water, in PySCF (25 atoms): 629 s on 8 vCPUs (Intel Xeon).", "relaxation of the lowest candidates by B3LYP-D4 in C-PCM water, in PySCF, 2 runs (25 atoms): 364 to 424 s each on 8 vCPUs (Intel Xeon).", "vibrations by B3LYP-D4 in C-PCM water, in PySCF, 5 runs (14 to 25 atoms): 98 to 871 s each on 16 vCPUs (AMD EPYC, Intel Xeon).", "search by a learned potential (OrbMol-v2) plus a model of solvation, 3 runs (11 to 14 atoms): 23 to 124 s each on 16 vCPUs (AMD EPYC).", "relaxation of the lowest candidates by B3LYP-D4 in C-PCM water, in PySCF, 5 runs (2 to 14 atoms): 12 to 324 s each on 4 vCPUs (AMD EPYC).", "vibrations by B3LYP-D4 in C-PCM water, in PySCF, 3 runs (2 to 11 atoms): 4 to 170 s each on 4 vCPUs (AMD EPYC).", "search by a learned potential (OrbMol-v2) plus a model of solvation, 2 runs (2 atoms): 9 to 13 s each on 4 vCPUs (AMD EPYC).", "def2-TZVPD single points in PySCF, in four functionals in SMD water, and in ωB97M-V also in C-PCM and a vacuum, 8 runs (2 to 25 atoms): 5 to 467 s each on 4 vCPUs (AMD EPYC)."]}